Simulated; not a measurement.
{"material": "amorphous Hf₀.₉Be₀.₁O₁.₉ on monolayer MoSe₂", "family": "amorphous insulators on monolayer channels", "design": {"channel": "MoSe2", "host": "Hf", "guest": "Be", "share": 0.1, "nitrogen": 0}, "what": "one periodic stack of amorphous Hf₀.₉Be₀.₁O₁.₉ and monolayer MoSe₂, with two interfaces", "formula": "Be4Hf37Mo12H8O82Se24", "method": "A stack is periodic, with one perfect trigonal prismatic sheet of 12 formula units between the two faces of a film of the insulator. The film was melted and quenched alone by the learned potential PET-MAD, with every mass set to 25 u, and four hydrogens on each face, which extra anions balance (two H₂O in an oxide). Restraints kept it within 21 Å, the anions apart, and each hydrogen on an anion near its face. That potential, with D3's dispersion, laid the sheet on the film and set the stack's height. Then r²SCAN+rVV10 relaxed its atoms for up to about eight steps at Γ, and r²SCAN at one other k-point lined up the sheet and the film's middle by the potentials at their atoms. The insulator's edges are medians over 6 cells of the glass alone, which PET-MAD quenched and r²SCAN relaxed. They are from PBE0 with 1/ε∞ of exact exchange, in one snapshot of PET-MAD's zero-point and 300 K vibrations. The sheet is cut from the 2H crystal, as r²SCAN+rVV10 relaxes that. Its edges are the free sheet's in HSE06, each moved as spin–orbit coupling moves r²SCAN's. The code is our DFT code, but for the crystal, the spin–orbit shifts and the glass's ε∞, which are VASP's.", "check_against_measurements": {"summary": "This method failed its check, against 20 barriers for holes by photoemission on MoS₂ and WS₂ of one or more layers. A change of insulator was 1.31 eV off (root mean square), where 0.5 was allowed and predicting no change gives 1.28. The values were 1.0 eV off, and the worst, one each of TiO₂ and ZnO, 2.5 eV. Three changes of channel on silica were 0.95 eV off, against 0.57. Six conduction edges by internal photoemission were from 0.4 eV too low to 1.4 eV too high. These figures are from before hydrogen was tethered to the anions in the melt. The channel's gap, which the barrier for electrons subtracts, is unchecked, as are the density, the permittivity and the bonds.", "properties": {}}, "caveats": ["The barriers rest on the dipoles of the film's faces, which the potential and the assumed amount of hydrogen set, and the standard errors leave that out. The potential feels no long-range field, and nothing keeps a film unpolarised. So a stack's barriers are for the film's middle, between faces whose own can differ by 2 eV. An insulator that is grown on a sheet may meet it quite differently, and its screening of the sheet's gap isn't included.", "A stack has a gap if r²SCAN gives it over 0.3 eV at its one k-point. The others are averaged in, and the mean is unsound if they are the majority.", "By our own rule, a cell is partly crystallised if its cations' strongest Bragg peak is over half a perfect crystal's. Glassy ones have 0.15 to 0.4 of it, and some lie between.", "The hybrid's gaps of these glasses can miss those of real films by about 2 eV either way. Silica's is 9.9 eV against a measured 8.9 (Afanas'ev and Stesmans, 2000).", "The quick quench leaves defects in some films, such as molecules of water, or silicon with under four anions."], "this_stack": {"electron_barrier_ev": 1.459, "hole_barrier_ev": 2.831, "r2scan_gap_at_one_k_point_ev": 1.996}, "mean_of_all_stacks": {"electron_barrier_ev": 1.829, "hole_barrier_ev": 2.462, "percent_with_a_gap": 100.0}, "partly_crystallised": false, "strongest_bragg_peak_of_the_cations": 0.287, "closest_pair_across_without_hydrogen": {"atoms": "Se–O", "angstrom": 2.85}, "hydrogens_on_no_anion": 0, "oxygens_with_two_or_more_hydrogens": 1, "quench_ps": 14.4, "structure_from_learned_potential": {"lattice_angstrom": [[11.46, 0.0, 0.0], [-5.73, 9.924, 0.0], [0.0, 0.0, 22.631]], "sites_fractional": [["Mo", 0.1565, 0.669, 0.0793], ["Se", 0.8224, 0.3363, 0.0047], ["Se", 0.8235, 0.3371, 0.1498], ["Mo", 0.3243, 0.0044, 0.0805], ["Se", 0.9902, 0.6703, 0.0061], ["Se", 0.989, 0.6688, 0.1523], ["Mo", 0.1586, 0.1704, 0.0783], ["Se", 0.8219, 0.8344, 0.0067], ["Se", 0.8237, 0.8377, 0.1525], ["Mo", 0.3237, 0.5034, 0.0791], ["Se", 0.9907, 0.1684, 0.0043], ["Se", 0.9916, 0.1697, 0.1497], ["Mo", 0.4904, 0.8364, 0.0796], ["Se", 0.1584, 0.5047, 0.0052], ["Se", 0.1547, 0.5006, 0.1517], ["Mo", 0.4898, 0.3365, 0.0796], ["Se", 0.1583, 0.0024, 0.0076], ["Se", 0.1562, 0.0041, 0.1528], ["Mo", 0.6558, 0.6693, 0.08], ["Se", 0.3253, 0.3383, 0.0057], ["Se", 0.3228, 0.3366, 0.1523], ["Mo", 0.8233, 0.0027, 0.0784], ["Se", 0.491, 0.6701, 0.0065], ["Se", 0.489, 0.6694, 0.1528], ["Mo", 0.6557, 0.1691, 0.0783], ["Se", 0.3234, 0.838, 0.0077], ["Se", 0.3229, 0.8355, 0.1529], ["Mo", 0.8223, 0.5035, 0.0783], ["Se", 0.4883, 0.1695, 0.0059], ["Se", 0.4918, 0.1709, 0.1528], ["Mo", 0.9898, 0.8366, 0.0795], ["Se", 0.6546, 0.503, 0.0066], ["Se", 0.6572, 0.5029, 0.1525], ["Mo", 0.9907, 0.3361, 0.0774], ["Se", 0.6555, 0.002, 0.0056], ["Se", 0.6581, 0.0045, 0.152], ["O", 0.8625, 0.2819, 0.5936], ["O", 0.2643, 0.199, 0.6216], ["O", 0.5594, 0.7327, 0.3994], ["O", 0.9487, 0.1733, 0.4329], ["O", 0.384, 0.9925, 0.8122], ["Hf", 0.1867, 0.9643, 0.4598], ["O", 0.7647, 0.1317, 0.7692], ["Hf", 0.9772, 0.0172, 0.3792], ["O", 0.506, 0.934, 0.3692], ["O", 0.0801, 0.6327, 0.8485], ["O", 0.6742, 0.3181, 0.6454], ["Hf", 0.7372, 0.1867, 0.6793], ["O", 0.9143, 0.2262, 0.2594], ["Hf", 0.8133, 0.5106, 0.6884], ["O", 0.5905, 0.2051, 0.5357], ["Hf", 0.769, 0.3995, 0.551], ["Hf", 0.3893, 0.5091, 0.7616], ["Be", 0.1915, 0.7074, 0.6589], ["O", 0.7851, 0.0272, 0.3591], ["Hf", 0.9533, 0.7027, 0.8494], ["O", 0.9022, 0.6241, 0.5072], ["Hf", 0.5228, 0.5291, 0.4164], ["O", 0.3832, 0.7549, 0.8867], ["Hf", 0.5492, 0.0112, 0.5455], ["Hf", 0.9476, 0.7231, 0.5839], ["O", 0.3662, 0.0514, 0.4189], ["O", 0.7149, 0.0597, 0.4962], ["Hf", 0.6091, 0.6154, 0.5754], ["O", 0.3926, 0.1858, 0.7457], ["O", 0.6303, 0.9312, 0.8634], ["Hf", 0.4948, 0.8062, 0.6728], ["O", 0.2414, 0.6034, 0.4784], ["Be", 0.3049, 0.5405, 0.6218], ["O", 0.7448, 0.5554, 0.598], ["O", 0.1499, 0.7853, 0.6022], ["O", 0.8802, 0.3734, 0.7113], ["O", 0.0949, 0.5964, 0.7059], ["O", 0.5103, 0.3526, 0.3834], ["Hf", 0.369, 0.702, 0.4119], ["O", 0.6085, 0.1979, 0.4114], ["O", 0.09, 0.8846, 0.7958], ["O", 0.2536, 0.145, 0.8749], ["O", 0.2767, 0.5601, 0.8081], ["O", 0.9177, 0.059, 0.5533], ["O", 0.0609, 0.413, 0.393], ["O", 0.1569, 0.766, 0.4705], ["O", 0.2096, 0.6833, 0.365], ["Hf", 0.1728, 0.3152, 0.4155], ["O", 0.7993, 0.3307, 0.3315], ["Hf", 0.9889, 0.8912, 0.7223], ["O", 0.8205, 0.9244, 0.72], ["O", 0.9361, 0.5271, 0.6114], ["O", 0.8308, 0.7667, 0.7965], ["O", 0.4967, 0.4001, 0.5907], ["Hf", 0.2373, 0.0116, 0.5955], ["O", 0.5577, 0.0903, 0.7226], ["O", 0.7049, 0.5928, 0.3768], ["O", 0.3412, 0.9575, 0.5344], ["O", 0.1122, 0.363, 0.7359], ["O", 0.472, 0.8547, 0.4755], ["O", 0.0158, 0.0115, 0.6481], ["O", 0.9274, 0.1743, 0.6789], ["O", 0.4153, 0.0958, 0.6392], ["Hf", 0.4761, 0.2959, 0.6663], ["O", 0.8353, 0.8922, 0.4534], ["Hf", 0.6777, 0.9261, 0.4285], ["O", 0.8539, 0.5587, 0.775], ["Hf", 0.1413, 0.2182, 0.6802], ["O", 0.1749, 0.3718, 0.6206], ["O", 0.0168, 0.8594, 0.4081], ["O", 0.1363, 0.3146, 0.506], ["Hf", 0.4793, 0.2395, 0.4663], ["O", 0.6347, 0.7657, 0.634], ["Hf", 0.717, 0.863, 0.7971], ["Hf", 0.6754, 0.5512, 0.8041], ["O", 0.058, 0.9171, 0.5345], ["Hf", 0.8432, 0.6974, 0.4384], ["O", 0.9571, 0.9332, 0.3019], ["Hf", 0.0308, 0.4259, 0.6478], ["Hf", 0.0469, 0.5573, 0.4398], ["O", 0.5692, 0.8754, 0.7523], ["O", 0.2065, 0.6028, 0.6097], ["Hf", 0.3474, 0.991, 0.7239], ["Hf", 0.0944, 0.5222, 0.7869], ["O", 0.155, 0.1186, 0.4254], ["Hf", 0.7107, 0.3999, 0.3828], ["O", 0.9045, 0.5707, 0.3966], ["Hf", 0.3029, 0.3388, 0.5533], ["O", 0.1758, 0.9511, 0.685], ["O", 0.6232, 0.4642, 0.7168], ["O", 0.4419, 0.8308, 0.589], ["O", 0.3866, 0.6049, 0.6853], ["O", 0.0778, 0.2127, 0.341], ["O", 0.3242, 0.8156, 0.6927], ["Hf", 0.2701, 0.749, 0.5396], ["Be", 0.9156, 0.9318, 0.5234], ["O", 0.9019, 0.0322, 0.8374], ["O", 0.9112, 0.7213, 0.675], ["Be", 0.4946, 0.0601, 0.3942], ["Hf", 0.0713, 0.0124, 0.8512], ["Hf", 0.9267, 0.221, 0.5141], ["Hf", 0.9074, 0.2424, 0.3455], ["O", 0.0866, 0.1114, 0.7599], ["O", 0.3935, 0.3746, 0.4724], ["O", 0.6685, 0.0174, 0.6249], ["O", 0.474, 0.408, 0.8204], ["O", 0.9151, 0.3978, 0.4931], ["O", 0.401, 0.5469, 0.5698], ["O", 0.5752, 0.6582, 0.7903], ["Hf", 0.5821, 0.0528, 0.811], ["Hf", 0.8182, 0.9556, 0.6289], ["O", 0.7682, 0.5772, 0.8796], ["Hf", 0.9534, 0.1855, 0.7766], ["O", 0.5981, 0.2176, 0.8477], ["O", 0.6433, 0.6326, 0.4881], ["O", 0.9839, 0.3392, 0.835], ["O", 0.3397, 0.3554, 0.7066], ["O", 0.3386, 0.508, 0.3923], ["O", 0.0005, 0.8584, 0.903], ["O", 0.3021, 0.1479, 0.5202], ["O", 0.8231, 0.8092, 0.5692], ["Hf", 0.4243, 0.2127, 0.831], ["O", 0.675, 0.4132, 0.4737], ["H", 0.8574, 0.2541, 0.2402], ["H", 0.196, 0.7538, 0.3494], ["H", 0.9353, 0.9689, 0.2679], ["H", 0.5451, 0.947, 0.3302], ["H", 0.3208, 0.7879, 0.8829], ["H", 0.5387, 0.8585, 0.8774], ["H", 0.9214, 0.3296, 0.8657], ["H", 0.347, 0.6784, 0.8587]]}, "structure_after_r2scan": {"lattice_angstrom": [[11.46, 0.0, 0.0], [-5.73, 9.924, 0.0], [0.0, 0.0, 22.631]], "sites_fractional": [["Mo", 0.1343, 0.6568, 0.0796], ["Se", 0.8011, 0.3237, 0.0054], ["Se", 0.8016, 0.3244, 0.1515], ["Mo", 0.3023, 0.9915, 0.0815], ["Se", 0.9682, 0.6577, 0.0061], ["Se", 0.9674, 0.6567, 0.1529], ["Mo", 0.1359, 0.1582, 0.0801], ["Se", 0.8009, 0.8222, 0.0059], ["Se", 0.8018, 0.8248, 0.153], ["Mo", 0.3017, 0.4911, 0.0798], ["Se", 0.9695, 0.1564, 0.0051], ["Se", 0.9673, 0.1555, 0.1519], ["Mo", 0.4679, 0.8237, 0.0799], ["Se", 0.1359, 0.4914, 0.0057], ["Se", 0.134, 0.4898, 0.1526], ["Mo", 0.4682, 0.3243, 0.0805], ["Se", 0.1379, 0.9925, 0.0086], ["Se", 0.1343, 0.991, 0.1543], ["Mo", 0.6347, 0.6569, 0.0801], ["Se", 0.3026, 0.325, 0.0066], ["Se", 0.3013, 0.3247, 0.1539], ["Mo", 0.8013, 0.9898, 0.0786], ["Se", 0.469, 0.6573, 0.0065], ["Se", 0.4682, 0.6573, 0.1535], ["Mo", 0.6345, 0.157, 0.0794], ["Se", 0.301, 0.8259, 0.0074], ["Se", 0.301, 0.8224, 0.1539], ["Mo", 0.801, 0.4909, 0.079], ["Se", 0.4669, 0.157, 0.0067], ["Se", 0.4699, 0.1584, 0.154], ["Mo", 0.9684, 0.8243, 0.0798], ["Se", 0.6329, 0.4897, 0.0063], ["Se", 0.6357, 0.4909, 0.1535], ["Mo", 0.9687, 0.3233, 0.0788], ["Se", 0.6335, 0.9901, 0.0062], ["Se", 0.6358, 0.9908, 0.1528], ["O", 0.8711, 0.2867, 0.5937], ["O", 0.2699, 0.2019, 0.6218], ["O", 0.5652, 0.7374, 0.4003], ["O", 0.9565, 0.1774, 0.4327], ["O", 0.3904, 0.9971, 0.812], ["Hf", 0.1909, 0.9655, 0.4598], ["O", 0.7714, 0.1363, 0.7687], ["Hf", 0.9831, 0.0213, 0.3794], ["O", 0.5127, 0.9385, 0.3693], ["O", 0.0839, 0.6338, 0.8485], ["O", 0.6811, 0.3209, 0.6452], ["Hf", 0.7448, 0.1905, 0.6793], ["O", 0.9681, 0.288, 0.2608], ["Hf", 0.8196, 0.5148, 0.688], ["O", 0.5956, 0.2086, 0.5354], ["Hf", 0.7735, 0.4027, 0.551], ["Hf", 0.3916, 0.5106, 0.7619], ["Be", 0.1979, 0.7119, 0.6589], ["O", 0.7936, 0.0347, 0.3577], ["Hf", 0.9552, 0.7019, 0.8509], ["O", 0.9046, 0.6255, 0.5072], ["Hf", 0.527, 0.5326, 0.416], ["O", 0.389, 0.7601, 0.8866], ["Hf", 0.5545, 0.0154, 0.5452], ["Hf", 0.9551, 0.7267, 0.5835], ["O", 0.371, 0.0548, 0.4196], ["O", 0.7204, 0.0634, 0.4954], ["Hf", 0.6157, 0.6188, 0.5754], ["O", 0.3988, 0.1896, 0.7451], ["O", 0.6369, 0.9359, 0.8625], ["Hf", 0.4998, 0.8082, 0.6727], ["O", 0.2473, 0.6069, 0.4778], ["Be", 0.3109, 0.5431, 0.6218], ["O", 0.7503, 0.5586, 0.5981], ["O", 0.157, 0.7895, 0.6029], ["O", 0.8885, 0.3784, 0.7108], ["O", 0.1019, 0.6005, 0.7055], ["O", 0.5133, 0.3546, 0.384], ["Hf", 0.3743, 0.7058, 0.4112], ["O", 0.6124, 0.2001, 0.4116], ["O", 0.0919, 0.8842, 0.7963], ["O", 0.2575, 0.1452, 0.8744], ["O", 0.2799, 0.5635, 0.8076], ["O", 0.9225, 0.0617, 0.553], ["O", 0.0663, 0.4167, 0.3935], ["O", 0.1581, 0.7658, 0.4733], ["O", 0.2131, 0.6918, 0.368], ["Hf", 0.1803, 0.3183, 0.4161], ["O", 0.8017, 0.3299, 0.332], ["Hf", 0.9947, 0.8934, 0.7225], ["O", 0.827, 0.9279, 0.7202], ["O", 0.9426, 0.5319, 0.6106], ["O", 0.8334, 0.7675, 0.7969], ["O", 0.5024, 0.4026, 0.5901], ["Hf", 0.2436, 0.0155, 0.5957], ["O", 0.5641, 0.0944, 0.7223], ["O", 0.7089, 0.5957, 0.3766], ["O", 0.3459, 0.9606, 0.5339], ["O", 0.1174, 0.3638, 0.7364], ["O", 0.4753, 0.8577, 0.4758], ["O", 0.0217, 0.0135, 0.6478], ["O", 0.9331, 0.1752, 0.679], ["O", 0.4217, 0.0985, 0.6386], ["Hf", 0.4824, 0.2991, 0.6661], ["O", 0.8385, 0.8959, 0.4532], ["Hf", 0.6842, 0.9328, 0.4268], ["O", 0.8599, 0.5639, 0.7741], ["Hf", 0.1473, 0.2205, 0.6807], ["O", 0.182, 0.3761, 0.621], ["O", 0.0201, 0.8616, 0.4093], ["O", 0.1414, 0.3171, 0.5064], ["Hf", 0.483, 0.2428, 0.4661], ["O", 0.6413, 0.7691, 0.6342], ["Hf", 0.7205, 0.8646, 0.7967], ["Hf", 0.6793, 0.5542, 0.8031], ["O", 0.0641, 0.921, 0.5348], ["Hf", 0.8465, 0.6987, 0.4383], ["O", 0.9608, 0.9345, 0.303], ["Hf", 0.0382, 0.4316, 0.647], ["Hf", 0.0511, 0.5611, 0.4404], ["O", 0.5762, 0.8813, 0.7513], ["O", 0.2139, 0.6072, 0.6092], ["Hf", 0.3541, 0.9946, 0.7241], ["Hf", 0.0967, 0.5233, 0.7869], ["O", 0.1604, 0.1205, 0.4264], ["Hf", 0.7138, 0.4013, 0.3824], ["O", 0.9077, 0.571, 0.3967], ["Hf", 0.3082, 0.3419, 0.5537], ["O", 0.1822, 0.9555, 0.6856], ["O", 0.629, 0.4674, 0.7156], ["O", 0.4493, 0.8367, 0.5895], ["O", 0.3916, 0.6075, 0.6852], ["O", 0.0865, 0.2153, 0.342], ["O", 0.3306, 0.8193, 0.6925], ["Hf", 0.2782, 0.7526, 0.5394], ["Be", 0.9197, 0.9341, 0.5233], ["O", 0.9063, 0.0335, 0.837], ["O", 0.9175, 0.7251, 0.6742], ["Be", 0.4982, 0.0623, 0.3944], ["Hf", 0.0746, 0.0125, 0.8519], ["Hf", 0.9316, 0.2234, 0.5136], ["Hf", 0.9189, 0.2518, 0.3442], ["O", 0.0931, 0.113, 0.7598], ["O", 0.3957, 0.3782, 0.4718], ["O", 0.6767, 0.0229, 0.6243], ["O", 0.4763, 0.411, 0.8189], ["O", 0.9195, 0.4001, 0.4931], ["O", 0.4079, 0.551, 0.5699], ["O", 0.5779, 0.6611, 0.789], ["Hf", 0.5892, 0.0595, 0.8108], ["Hf", 0.825, 0.9596, 0.6291], ["O", 0.7686, 0.575, 0.8787], ["Hf", 0.9587, 0.1867, 0.7768], ["O", 0.6045, 0.2258, 0.845], ["O", 0.6474, 0.633, 0.4881], ["O", 0.9895, 0.3404, 0.8352], ["O", 0.3453, 0.3585, 0.7061], ["O", 0.3436, 0.5124, 0.3914], ["O", 0.0011, 0.8583, 0.9032], ["O", 0.308, 0.1523, 0.5206], ["O", 0.8285, 0.8114, 0.5684], ["Hf", 0.4284, 0.2165, 0.8307], ["O", 0.6799, 0.4161, 0.4733], ["H", 0.915, 0.3204, 0.2413], ["H", 0.182, 0.676, 0.3278], ["H", 0.9417, 0.9591, 0.2652], ["H", 0.549, 0.9525, 0.3297], ["H", 0.3263, 0.793, 0.8846], ["H", 0.5454, 0.8641, 0.8771], ["H", 0.938, 0.3324, 0.8702], ["H", 0.351, 0.6836, 0.8587]]}, "definitions": "The barrier for holes is the channel's valence edge less the insulator's, and that for electrons is the insulator's conduction edge less the channel's. By our own rule, the glass's valence edge passes over one filled level for every 20 anions, which in oxides usually puts it 0.2 to 0.7 eV under the highest, and with nitrogen can put it further. Its conduction edge passes over up to as many empty levels that are spread over fewer than ten atoms.", "run_times": ["r²SCAN and HSE06 on the channel in our DFT code, 2 runs (3 to 12 atoms): 10 to 58 s each on 16 vCPUs (AMD EPYC).", "melt, quench and vibrations of the glass with PET-MAD, 6 runs (104 atoms): 2,281 to 2,843 s each on 4 vCPUs (AMD EPYC).", "r²SCAN relaxation of the glass in our DFT code, 6 runs (104 atoms): 133 to 531 s each on 16 vCPUs (AMD EPYC).", "levels of the glass in our DFT code, once with HSE06 and twice with dielectric-dependent PBE0, 6 runs (104 atoms): 481 to 760 s each on 16 vCPUs (AMD EPYC).", "melt and quench of the film with PET-MAD, 16 runs (131 atoms): 1,726 to 3,492 s each on 4 vCPUs (AMD EPYC).", "relaxation of the sheet on the film with PET-MAD and D3, 16 runs (167 atoms): 483 to 1,497 s each on 4 vCPUs (AMD EPYC).", "r²SCAN+rVV10 relaxation of the stack in our DFT code, 16 runs (167 atoms): 100 to 223 s each on 16 vCPUs (AMD EPYC, Intel Xeon)."]}